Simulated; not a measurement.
{"formula": "Zr4NiP", "space_group": "P4/mcc", "property": "vacancy", "of": {"defect": "Zr vacancy", "charge": 0}, "method": {"name": "r²SCAN supercell, relaxed in a fixed cell", "program": "dft", "known_error": "In 25 pure metals the vacancy's energy was 0.3 eV from the measured one on average and up to 1.1 eV off; no alloy or metallic compound was checked, and of magnetic compounds only two oxides, whose O vacancies were 0.3 and 0.9 eV too high."}, "notes": ["It is in a supercell of 48 atoms that repeats every 10.6 Å.", "In the compound the chemical potential of Zr is at most its element's, and wherever it is lower, the vacancy costs less by as much."], "values": {"formation_energy_with_its_atom_put_in_its_element_eV": 3.26, "the_same_with_no_atom_moved_eV": 3.51, "element_as": "ω-Zr (space group P6/mmm, lower in r²SCAN than its usual form)", "change_of_net_moment_muB": 0.0}, "structure": {"cell": {"a": 6.45, "c": 5.35}, "sites": [["Zr", "8m", 0.1589, 0.3384, 0], ["Ni", "2a", 0, 0, 0.25], ["P", "2c", 0.5, 0.5, 0.25]], "relaxed_in": "r²SCAN", "starting_structure": "a calculated one from the Materials Project"}, "ground_state": {"method": "r²SCAN", "program": "dft", "energy_above_hull_meV_per_atom": 84, "magnetic_order": "none"}, "notes_on_the_results": {"notes": ["Relaxing moves the nearest atoms: 2 Ni by 0.10 Å inwards; 2 P by 0.05 Å outwards; 3 Zr by 0.16 Å inwards on average.", "A learned potential (PET-OMat) gave DFT its first guess, and found no other low minimum by pushing the atoms around this vacancy."]}, "run_times": {"this_property": ["The learned potential PET-OMat, relaxations of a supercell with a vacancy (47 atoms, 1 defect position): 20 s on 16 vCPUs (AMD EPYC).", "r²SCAN relaxation in a fixed cell, 2 runs (3×3×3 k-mesh): 41 s (48 atoms, 4 steps) and 50 s (47 atoms, 5 steps) on 16 vCPUs (AMD EPYC).", "r²SCAN single point, 5 runs: from 14 s (12 atoms, 768 k-points) to 3.2 min (47 atoms, 192 k-points) on 16 vCPUs (AMD EPYC), summing to 7.8 min.", "r²SCAN single point (12 atoms, 108 k-points): 9 s on 4 vCPUs (AMD EPYC).", "Together these used 2.6 vCPU-hours.", "Its runs, timed or not, include those on the perfect crystal, but not any shared ones behind its element's energy."]}}